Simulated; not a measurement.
{"formula": "La8Co3Pt2", "space_group": "C2/m", "property": "Bader charges", "method": {"name": "r²SCAN, with Bader's analysis of the density", "program": "our DFT code", "known_error": "In our tests on over 100 crystals, our DFT code's and VASP's mean charges of an element differed by 0.01 e in the median, and by about 0.3 e at most, in perchlorates, where our DFT code's match a calculation with all the electrons."}, "notes": ["Sites are numbered by element in the order of the structure's list, and are given only where an element's atoms differ by 0.05 e or more.", "A Bader charge is not an oxidation state: in a salt it's usually smaller, and in an alloy it also counts how the atoms share the space.", "Our own script averages the atoms' charges, and gives any maximum of the density on a bond between two like atoms of a non-metal or metalloid to those atoms.", "Electrons between the atoms, as in an electride, count as an atom's unless the density has a maximum there.", "The values leave out spin–orbit coupling.", "The remaining notes are on the crystal's structure and ground state.", "r²SCAN puts the magnetic metals Cr, Fe and Co too low in energy beside many of their compounds, so one that has been made can seem unstable, most of all where that element is among its competing phases."], "values": {"mean_charges_e": {"La": 1.06, "Co": -1.53, "Pt": -1.95}, "charges_of_unlike_sites_e": {"La1": 1.05, "La2": 0.96, "La3": 1.12, "Co1": -1.49, "Co2": -1.54}, "mean_basin_volumes_Å3": {"La": 29.2, "Co": 24.9, "Pt": 41.3}}, "structure": {"cell": {"a": 14.937, "b": 7.99, "c": 6.884, "beta": 107.93}, "sites": [["La", "4i", 0.1103, 0, 0.414], ["La", "4i", 0.3945, 0, 0.5832], ["La", "8j", 0.1169, 0.2343, 0.9078], ["Co", "2a", 0, 0, 0], ["Co", "4h", 0, 0.2573, 0.5], ["Pt", "4i", 0.2604, 0, 0.8332]], "relaxed_in": "r²SCAN", "starting_structure": "a calculated one from the Alexandria database"}, "ground_state": {"method": "r²SCAN", "program": "our DFT code", "energy_above_hull_meV_per_atom": 139, "magnetic_order": "none"}, "run_times": {"this_property": ["Our DFT code, r²SCAN single point with Bader charges (13 atoms, 245 k-points): 26 s on 16 vCPUs (AMD EPYC)."]}}